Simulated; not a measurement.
{"formula": "HfNi4Ga3", "space_group": "P4/mmm", "property": "Bader charges", "method": {"name": "r²SCAN, with Bader's analysis of the density", "program": "our DFT code", "known_error": "In our tests on over 100 crystals, our DFT code's and VASP's mean charges of an element differed by 0.01 e in the median, and by about 0.3 e at most, in perchlorates, where our DFT code's match a calculation with all the electrons."}, "notes": ["Sites are numbered by element in the order of the structure's list, and are given only where an element's atoms differ by 0.05 e or more.", "A Bader charge is not an oxidation state: in a salt it's usually smaller, and in an alloy it also counts how the atoms share the space.", "Our own script averages the atoms' charges, and gives any maximum of the density on a bond between two like atoms of a non-metal or metalloid to those atoms.", "Electrons between the atoms, as in an electride, count as an atom's unless the density has a maximum there.", "The values leave out spin–orbit coupling."], "structure": {"cell": {"a": 4.154, "c": 5.973}, "sites": [["Hf", "1a", 0, 0, 0], ["Ni", "4i", 0, 0.5, 0.2673], ["Ga", "1b", 0, 0, 0.5], ["Ga", "1c", 0.5, 0.5, 0], ["Ga", "1d", 0.5, 0.5, 0.5]], "relaxed_in": "r²SCAN", "starting_structure": "a calculated one from the Alexandria database"}, "values": {"mean_charges_e": {"Hf": 1.59, "Ni": -0.52, "Ga": 0.17}, "charges_of_unlike_sites_e": {"Ga1": 0.16, "Ga2": -0.02, "Ga3": 0.36}, "mean_basin_volumes_Å3": {"Hf": 12.5, "Ni": 13.0, "Ga": 12.8}}, "ground_state": {"method": "r²SCAN", "program": "our DFT code", "energy_above_hull_meV_per_atom": 77, "magnetic_order": "none"}, "run_times": {"this_property": ["Our DFT code, r²SCAN single point with Bader charges (8 atoms, 864 k-points): 33 s on 4 vCPUs (AMD EPYC)."]}}